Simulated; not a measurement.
{"formula": "Sc4AgAl", "space_group": "C2/m", "property": "a calculation that gave no result", "of": {"calculation": "magnetocrystalline anisotropy", "settings": {"functional": "r2SCAN", "self-consistent": false}}, "method": {"name": "magnetocrystalline anisotropy, for the crystal as relaxed in r²SCAN", "program": "dft"}, "notes": ["The remaining notes are on the crystal's structure and ground state.", "r²SCAN can give a metal moments that are too large, or that the real one lacks, and can choose the wrong order."], "caution": "The crystal's structure or ground state is in some doubt; see the notes after the results.", "structure": {"cell": {"a": 11.771, "b": 3.37, "c": 6.797, "beta": 106.74}, "sites": [["Sc", "4i", 0.3453, 0, 0.6725], ["Sc", "4i", 0.3467, 0, 0.1738], ["Ag", "2a", 0, 0, 0], ["Al", "2c", 0, 0, 0.5]], "relaxed_in": "r²SCAN", "starting_structure": "a calculated one from the Alexandria database"}, "ground_state": {"method": "r²SCAN", "program": "dft", "energy_above_hull_meV_per_atom": 52, "magnetic_order": "ferromagnetic", "kind_of_order_is_decided_in_this_method": false}, "notes_on_the_results": {"notes": ["The anisotropy is not settled, since the spins' response to spin–orbit coupling could not be solved.", "The remaining notes are on the crystal's structure and ground state.", "The magnetic order is undecided, since the lowest states are too close to rank with confidence."]}, "run_times": {"this_calculation": ["r²SCAN single point with force-theorem magnetic anisotropy, stopped by an error (6 atoms, 288 k-points, spin-polarised): 16 s on 16 vCPUs (AMD EPYC)."]}}